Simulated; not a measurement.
{"formula": "TlBiSeCl2", "space_group": "Cmcm", "property": "effective masses", "method": {"name": "r²SCAN+rVV10 without spin–orbit coupling or phonons, as the bare bands' conductivity masses, averaged over each edge's carriers at 300 K", "program": "The DFT code and BoltzTraP2 26.3.1", "known_error": "In our tests on two lead chalcogenides, of whose gaps spin–orbit coupling takes much, masses without it were about four times the measured ones or more."}, "notes": ["A carrier's mass is the harmonic mean over directions.", "The distance to the next band is the least at one k-point, among the states within 0.1 eV of the edge.", "Coordinates of k are in the reciprocal axes of the conventional cell.", "The remaining notes are on the crystal's structure and ground state.", "Without spin–orbit coupling, the gap in r²SCAN+rVV10 of a compound of Pb, Bi or Po can be far wider than the real one, as it is in PbTe and Bi₂Te₃.", "With spin–orbit coupling a gap in r²SCAN+rVV10 is usually too narrow, so it needn't be nearer the real one than the gap without."], "caution": "Some of these results are doubtful; see the notes after them.", "structure": {"cell": {"a": 4.126, "b": 17.862, "c": 8.267}, "sites": [["Tl", "4c", 0, 0.2934, 0.25], ["Bi", "4a", 0, 0, 0], ["Se", "4c", 0, 0.489, 0.25], ["Cl", "8f", 0, 0.1507, 0.0153]], "relaxed_in": "r²SCAN+rVV10", "starting_structure": "a calculated one from the Alexandria database"}, "values": {"electron_mass_mₑ": 0.16, "electron_masses_by_direction_mₑ": {"along a": 0.099, "along c": 0.12, "along b": 2.2}, "electron_density_of_states_mass_mₑ": 0.28, "effective_density_of_conduction_states_at_300_K_per_cm3": 3.6e+18, "conduction_bottom_at": "zone-boundary point k = (0, 1, 0)", "distance_to_the_next_conduction_band_eV": 0.25, "hole_mass_mₑ": 0.14, "hole_masses_by_direction_mₑ": {"along a": 0.087, "along c": 0.098, "along b": 5.6}, "hole_density_of_states_mass_mₑ": 0.39, "effective_density_of_valence_states_at_300_K_per_cm3": 6.1e+18, "valence_top_at": "zone-boundary point k = (0, 1, 0)", "distance_to_the_next_valence_band_eV": 0.3}, "ground_state": {"method": "r²SCAN+rVV10", "program": "dft", "energy_above_hull_meV_per_atom": 75, "magnetic_order": "none"}, "notes_on_the_results": {"notes": ["Spin–orbit coupling, which is left out, takes much of HSE06's gap, so the real masses may be far from these, and even several times lighter.", "With spin–orbit coupling HSE06 leaves little or no gap, so the real crystal may be a semimetal without these band edges."]}, "run_times": {"this_property": ["r²SCAN+rVV10 single point with band energies, 6 runs (10 atoms, 80 k-points): from 10 s (bands at 42 k-points) to 27 s (bands at 250 k-points) on 16 vCPUs, summing to 1.7 min.", "BoltzTraP2, band interpolation and Boltzmann transport (10 atoms, 4 bands, 735 irreducible k-points): 28 s on 4 vCPUs (AMD EPYC).", "Together these used 29 vCPU-minutes."]}}